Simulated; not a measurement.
{"formula": "RbK2MgBr5", "space_group": "Immm", "property": "effective masses", "method": {"name": "r²SCAN+rVV10 without spin–orbit coupling or phonons, as the bare bands' conductivity masses, averaged over each edge's carriers at 300 K", "program": "The DFT code and BoltzTraP2 26.3.1", "known_error": "In our tests against HSE06 with spin–orbit coupling, r²SCAN's mean masses were 8% off for the electrons of 12 semiconductors and 13% off for the holes of nine, which were mostly too light."}, "notes": ["A carrier's mass is the harmonic mean over directions.", "The distance to the next band is the least at one k-point, among the states within 0.1 eV of the edge.", "Values are capped at 50 mₑ. A heavier mass is only rough, and the interpolation's noise can make it far too light.", "Coordinates of k are in the reciprocal axes of the conventional cell.", "The remaining notes are on the crystal's structure and ground state.", "The gap of a halide in r²SCAN+rVV10 is typically 25 to 35% too narrow, by our tests."], "structure": {"cell": {"a": 5.127, "b": 7.65, "c": 15.363}, "sites": [["Rb", "2a", 0, 0, 0], ["K", "4j", 0.5, 0, 0.2927], ["Mg", "2c", 0.5, 0.5, 0], ["Br", "2d", 0.5, 0, 0.5], ["Br", "8l", 0, 0.2459, 0.3744]], "relaxed_in": "r²SCAN+rVV10", "starting_structure": "a calculated one from the Alexandria database"}, "values": {"electron_mass_mₑ": 0.37, "electron_masses_by_direction_mₑ": {"along a": 0.35, "along c": 0.37, "along b": 0.4}, "electron_density_of_states_mass_mₑ": 0.37, "effective_density_of_conduction_states_at_300_K_per_cm3": 5.6e+18, "conduction_bottom_at": "Γ", "distance_to_the_next_conduction_band_eV": 1.3, "hole_mass_mₑ": 1.7, "hole_masses_by_direction_mₑ": {"along b": 0.59, "along c": 25, "along a": "over 50"}, "hole_density_of_states_mass_mₑ": 6.7, "effective_density_of_valence_states_at_300_K_per_cm3": 4.3e+20, "valence_top_at": "zone-boundary point k = (0, 0, 1)", "distance_to_the_next_valence_band_eV": 0.09}, "ground_state": {"method": "r²SCAN+rVV10", "program": "dft", "energy_above_hull_meV_per_atom": 26, "magnetic_order": "none"}, "notes_on_the_results": {"notes": ["Holes, whose edge lies at the zone-boundary point k = (0, 0, 1): 0.59 mₑ along b, 24.8 along c and 150 along a, with a harmonic mean of 1.73. Their density-of-states mass, with all bands and valleys, is 6.69 mₑ. At the edge's own wavevector, the next band lies 0.12 eV lower. Among the states within 0.1 eV of the edge, that vertical distance falls to about 0.09 eV."]}, "run_times": {"this_property": ["r²SCAN+rVV10 single point with band energies, 3 runs (9 atoms, 45 k-points): from 7 s (bands at 21 k-points) to 14 s (bands at 40 k-points) on 4 vCPUs (Intel Xeon), summing to 28 s.", "r²SCAN+rVV10 single point with band energies, 4 runs (9 atoms, 45 k-points): from 8 s (bands at 256 k-points) to 12 s (bands at 320 k-points) on 16 vCPUs (Intel Xeon), summing to 41 s.", "BoltzTraP2, band interpolation and Boltzmann transport (9 atoms, 5 bands, 520 irreducible k-points): 15 s on 4 vCPUs (Intel Xeon).", "Together these used 14 vCPU-minutes."]}}